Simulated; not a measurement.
{"formula": "Bi3Te4O10Cl5", "space_group": "C2/m", "property": "orbital make-up of the electronic states", "method": {"name": "r²SCAN+rVV10, with Löwdin's projections of the states", "program": "our DFT code", "known_error": "In our tests on 61 crystals, our DFT code and VASP agreed within 0.05 eV on a centre and 1 point on a share nine times in ten, but another choice of orbitals often changes a share by 10 to 60% of itself, and typically moves a centre by 0.1 eV, or by 0.3 for an early metal's d and 0.7 for a metal's p."}, "notes": ["Our DFT code projects the states on free atoms' orbitals, made orthogonal by Löwdin's method, and our own script averages over energy, so counts and shares are approximate.", "A shell's centre is the mean energy of the middle 80% of its filled states, over all its element's atoms, and its marks are the means around their 10% and 90% points. Its count includes its share of the bonds, so a formally empty shell has one too.", "What a shell has below the lowest energy that is counted, as in the 2s bands of N, O and F, is left out, so its count can be short.", "Energies are from the valence-band top, and states are counted down to −12 eV, or −17 for Bi 6s and Te 5s. A shell may have gaps between its marks, so its centre is a mean and needn't be a level. Weight in a distant band can pull a mark far out, and the centre too.", "The shares of the highest filled and the lowest empty state are means over any states that are degenerate with them. Those within 0.3 eV can differ, since a flatter band nearby can outweigh that state.", "The rest of the states lies in shells that aren't named, such as most elements' outer s, or in no orbital, as between the atoms.", "These states are calculated without spin–orbit coupling, which would split Bi 6p and Te 5p.", "The remaining notes are on the crystal's structure and ground state.", "Without spin–orbit coupling, the gap in r²SCAN+rVV10 of a compound of Pb, Bi or Po can be far wider than the real one, as it is in PbTe and Bi₂Te₃.", "With spin–orbit coupling a gap in r²SCAN+rVV10 is usually too narrow, so it needn't be nearer the real one than the gap without."], "structure": {"cell": {"a": 15.31, "b": 4.046, "c": 13.225, "beta": 97.77}, "sites": [["Bi", "2a", 0, 0, 0], ["Bi", "4i", 0.2152, 0, 0.8071], ["Te", "4i", 0.1613, 0, 0.5046], ["Te", "4i", 0.4753, 0, 0.2307], ["Cl", "2d", 0, 0.5, 0.5], ["Cl", "4i", 0.1569, 0, 0.2748], ["Cl", "4i", 0.176, 0, 0.0248], ["O", "4i", 0.0569, 0, 0.8021], ["O", "4i", 0.1644, 0, 0.6435], ["O", "4i", 0.2922, 0, 0.5001], ["O", "4i", 0.3492, 0, 0.1994], ["O", "4i", 0.49, 0, 0.8996]], "relaxed_in": "r²SCAN+rVV10", "starting_structure": "a measured one from the Crystallography Open Database"}, "values": {"filled_shells": {"Bi 6s": {"electrons_per_atom": 1.9, "centre_eV": -8.39, "lower_mark_eV": -11.2, "upper_mark_eV": -1.2}, "Bi 6p": {"electrons_per_atom": 1.3, "centre_eV": -3.88, "lower_mark_eV": -6.0, "upper_mark_eV": -1.8}, "Te 5s": {"electrons_per_atom": 1.4, "centre_eV": -8.75, "lower_mark_eV": -11.7, "upper_mark_eV": -1.3}, "Te 5p": {"electrons_per_atom": 1.9, "centre_eV": -4.71, "lower_mark_eV": -7.1, "upper_mark_eV": -1.8}, "Cl 3p": {"electrons_per_atom": 5.6, "centre_eV": -1.74, "lower_mark_eV": -3.7, "upper_mark_eV": -0.7}, "O 2p": {"electrons_per_atom": 5.0, "centre_eV": -3.26, "lower_mark_eV": -7.4, "upper_mark_eV": -1.2}}, "shares_within_0.3_eV_of_the_valence_band_top_percent": {"Cl 3p": 51, "O 2p": 31, "Bi 6s": 15, "Te 5p": 1, "Bi 6p": 1, "the rest": 2}, "shares_within_0.3_eV_of_the_conduction_band_bottom_percent": {"Te 5p": 63, "O 2p": 12, "Cl 3p": 4, "Bi 6p": 3, "the rest": 18}, "shares_of_the_highest_filled_state_percent": {"O 2p": 45, "Cl 3p": 36, "Bi 6s": 16, "Te 5p": 1, "the rest": 1}, "shares_of_the_lowest_empty_state_percent": {"Te 5p": 64, "O 2p": 11, "Bi 6p": 3, "Cl 3p": 3, "the rest": 19}}, "ground_state": {"method": "r²SCAN+rVV10", "program": "our DFT code", "energy_above_hull_meV_per_atom": 10, "magnetic_order": "none"}, "run_times": {"this_property": ["Our DFT code, r²SCAN+rVV10 single point with density of states (22 atoms, 147 k-points, 980-point k-mesh for the density of states): 91 s on 16 vCPUs (AMD EPYC)."]}}